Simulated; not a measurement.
{"formula": "MgCr4S8", "space_group": "F-43m", "property": "relaxed structure and formation energy", "method": {"name": "r²SCAN", "program": "dft", "known_error": "On magnetic metals in our tests, it missed measured formation enthalpies by 0.08 eV per atom and volumes by 2% on average. Its competing phases and elements may have used any of our builds. Put on one zero, their energies agreed within 0.13 meV per atom in nine of ten, but about one magnetic run in fifty ended in another state."}, "notes": ["A learned potential took the relaxation's first steps, and DFT finished it. No distortion of lower symmetry was looked for, except any that an order of spins or orbitals brings, so the crystal may be unstable against one.", "The hull is built from a list of measured and predicted phases of these elements, in the same method. Most of those were relaxed by a learned potential and then loosely by DFT, which in a few left the potential's cell as it was.", "In our tests the cohesive energies of 22 transition metals missed by 0.4 eV per atom on average, and a compound carries its elements' errors in proportion.", "A label such as S1 counts that element's sites, in the structure's order.", "The formation energy is relative to hcp Mg, antiferromagnetic bcc Cr and orthorhombic S₈.", "The relaxed crystal is itself among the listed phases, one from the Materials Project.", "Without a U, r²SCAN can turn an insulating sulfide or selenide with moments into a metal, as r²SCAN did GaV₄S₈ in our tests, though most such metals had no gap in HSE06 either.", "r²SCAN can give a metal moments that are too large, or that the real one lacks, and can choose the wrong order."], "caution": "Some of these results are doubtful; see the notes after them.", "structure": {"cell": {"a": 9.926}, "sites": [["Mg", "4a", 0, 0, 0], ["Cr", "16e", 0.3817, 0.3817, 0.3817], ["S", "16e", 0.1383, 0.1383, 0.1383], ["S", "16e", 0.6197, 0.6197, 0.6197]], "relaxed_in": "r²SCAN", "before_relaxation": {"source": "a calculated one from the Materials Project", "space_group": "F-43m", "cell": {"a": 9.921}, "sites": [["Mg", "4a", 0, 0, 0], ["Cr", "16e", 0.3817, 0.3817, 0.3817], ["S", "16e", 0.1383, 0.1383, 0.1383], ["S", "16e", 0.6198, 0.6198, 0.6198]]}}, "values": {"formation_energy_eV_per_atom": -0.992, "energy_above_hull_meV_per_atom": 81, "cohesive_energy_eV_per_atom": 4.02, "band_gap_eV": 0.0, "states_at_fermi_level_per_eV_per_atom": 0.22, "unenhanced_sommerfeld_coefficient_mJ_per_K2_per_mol_of_atoms": 0.53, "density_g_per_cm3": 3.32, "volume_Å3_per_atom": 18.81, "magnetic_order": "ferromagnetic", "kind_of_order_is_decided_in_this_method": true, "net_moment_μB_per_formula_unit": 10.0, "dimensions_of_bonding": 3, "is_polar": false, "nearest_neighbours_Å": {"Cr–S": 2.36, "Mg–S": 2.38}, "neighbours": {"Mg": "4 S at 2.38 Å [MgS₄ tetrahedron]", "Cr": "6 S (3 at 2.36 and 3 at 2.43 Å) [CrS₆ octahedron, angles 80 to 94°]", "S1": "1 Mg at 2.38 Å and 3 Cr at 2.43 Å", "S2": "3 Cr at 2.36 Å"}, "shortest_distances_of_other_pairs_Å": {"Cr–Cr": 3.32}, "lowest_mixture_of_other_formulas": [{"formula": "MgCr2S4", "space_group": "Fd-3m", "share_of_atoms": 0.538, "formation_energy_eV_per_atom": -1.248, "structure_is_from": "the Materials Project"}, {"formula": "Cr2S3", "space_group": "R-3", "share_of_atoms": 0.385, "formation_energy_eV_per_atom": -1.044, "structure_is_from": "the Materials Project"}, {"formula": "S", "share_of_atoms": 0.077}], "energy_above_that_mixture_meV_per_atom": 81}, "notes_on_the_results": {"notes": ["The states at the Fermi level are averaged over about 0.1 eV. Its bands overlap so little that this average may be what gives it most of them, so they and the Sommerfeld coefficient are only rough.", "Through its 4 S, Mg shares corners with 12 Cr. Through its 6 S, Cr shares edges with 6 Cr, and corners with 3 Mg.", "Another structure of this formula, one from the Materials Project in space group R3m, is level with the crystal, and has nearly the same volume.", "The Cr ions lie on a symmetry axis and, by a rough count from the net moment, may have their d level partly filled, and no run started from a Jahn–Teller distortion that alternates from ion to ion. So r²SCAN could have missed a gap that needs such a distortion, or an order of the orbitals or charges.", "It has no gap, as the valence and conduction bands overlap, by at least 0.08 eV."]}, "run_times": {"relaxation_and_ground_state": ["r²SCAN single point, 2 runs (13 atoms, spin-polarised): 9 s (4×4×4 k-mesh) and 25 s (7×7×7 k-mesh) on 4 vCPUs (Intel Xeon).", "r²SCAN relaxation (13 atoms, 6×6×6 k-mesh, spin-polarised, 5 steps): 20 s on 4 vCPUs (AMD EPYC 9R45).", "r²SCAN single point, 5 runs: from 7 s (13 atoms, 5×5×5 k-mesh, light settings) to 21 s (13 atoms, 5×5×5 k-mesh, spin-polarised, light settings) on 4 vCPUs (AMD EPYC), summing to 74 s.", "r²SCAN single point, 5 runs (26 atoms, spin-polarised): from 10 s to 20 s (both of those: 64 k-points, light settings) on 16 vCPUs (AMD EPYC), summing to 69 s.", "r²SCAN relaxation, 3 runs (26 atoms, spin-polarised): from 25 s (108 k-points, 2 steps) to 67 s (108 k-points, 10 steps) on 16 vCPUs (AMD EPYC), summing to 2.2 min.", "r²SCAN single point with band energies, 3 runs (13 atoms, 7×7×7 k-mesh, spin-polarised): from 17 s (bands at 16 k-points) to 76 s (bands at 132 k-points) on 4 vCPUs, summing to 2.1 min.", "Together these used 71 vCPU-minutes."]}}